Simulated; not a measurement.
{"formula": "Y4Ga5Ge2", "space_group": "P2/m", "property": "relaxed structure and formation energy", "method": {"name": "r²SCAN", "program": "dft", "known_error": "On alloys and other crystals with few anions or none in our tests, it missed measured formation enthalpies by 0.05 eV per atom and volumes by 1.5% on average. Its competing phases and elements may have used any of our builds. Put on one zero, their energies agreed within 0.13 meV per atom in nine of ten, but about one magnetic run in fifty ended in another state."}, "notes": ["A learned potential took the relaxation's first steps, and DFT finished it. No distortion of lower symmetry was looked for, except any that an order of spins or orbitals brings, so the crystal may be unstable against one.", "The hull is built from a list of measured and predicted phases of these elements, in the same method. Most of those were relaxed by a learned potential and then loosely by DFT, which in a few left the potential's cell as it was.", "In our tests the cohesive energies of 22 transition metals missed by 0.4 eV per atom on average, and a compound carries its elements' errors in proportion.", "The states at the Fermi level are averaged over about 0.1 eV.", "A label such as Y1 counts that element's sites, in the structure's order.", "The formation energy is relative to hcp Y (ferromagnetic in r²SCAN, unlike the real metal; the moments lower that metal by about 40 meV per Y atom), α-Ga and diamond Ge.", "Our list of phases has no other structure of this formula, so none was compared."], "values": {"formation_energy_eV_per_atom": -0.713, "energy_above_hull_meV_per_atom": 91, "cohesive_energy_eV_per_atom": 4.21, "band_gap_eV": 0.0, "states_at_fermi_level_per_eV_per_atom": 0.45, "unenhanced_sommerfeld_coefficient_mJ_per_K2_per_mol_of_atoms": 1.06, "density_g_per_cm3": 5.97, "volume_Å3_per_atom": 21.47, "magnetic_order": "none", "dimensions_of_bonding": 3, "is_polar": false, "nearest_neighbours_Å": {"Ge–Ge": 2.43, "Ga–Ge": 2.5, "Ga–Ga": 2.6, "Y–Ge": 2.98, "Y–Ga": 3.0}, "neighbours": {"Y1": "6 Ga (2 at 3.03, 2 at 3.14 and 2 at 3.34 Å) and 4 Ge (2 at 3.10 and 2 at 3.15 Å)", "Y2": "2 Ge at 2.98 Å and 8 Ga at 3.00 to 3.26 Å", "Ga1": "4 Ga (2 at 2.73 and 2 at 2.75 Å) and 4 Y at 3.06 Å", "Ga2": "1 Ge at 2.54 Å, 2 Ga at 2.64 and 2.73 Å and 6 Y (2 at 3.03, 2 at 3.13 and 2 at 3.34 Å)", "Ga3": "1 Ge at 2.50 Å, 2 Ga at 2.60 and 2.75 Å and 6 Y (2 at 3.00, 2 at 3.14 and 2 at 3.26 Å)", "Ge": "1 Ge at 2.43 Å, 2 Ga at 2.50 and 2.54 Å and 6 Y (2 at 2.98, 2 at 3.10 and 2 at 3.15 Å)"}, "shortest_distances_of_other_pairs_Å": {"Y–Y": 3.78}, "lowest_mixture_of_other_formulas": [{"formula": "YGa2", "space_group": "P6/mmm", "share_of_atoms": 0.682, "formation_energy_eV_per_atom": -0.773, "structure_is_from": "the Materials Project"}, {"formula": "Y2Ge3", "space_group": "Fmmm", "share_of_atoms": 0.227, "formation_energy_eV_per_atom": -0.826, "structure_is_from": "our own calculations"}, {"formula": "YGe", "space_group": "Cmcm", "share_of_atoms": 0.091, "formation_energy_eV_per_atom": -0.977, "structure_is_from": "the Materials Project"}], "energy_above_that_mixture_meV_per_atom": 91}, "structure": {"cell": {"a": 6.951, "b": 4.267, "c": 7.964, "beta": 90.55}, "sites": [["Y", "2m", 0.2539, 0, 0.6106], ["Y", "2m", 0.2765, 0, 0.1336], ["Ga", "1b", 0, 0.5, 0], ["Ga", "2n", 0.0492, 0.5, 0.3404], ["Ga", "2n", 0.3699, 0.5, 0.882], ["Ge", "2n", 0.4134, 0.5, 0.3665]], "relaxed_in": "r²SCAN", "before_relaxation": {"source": "a calculated one from the Alexandria database", "space_group": "P2/m", "cell": {"a": 7.015, "b": 4.284, "c": 7.996, "beta": 91.27}, "sites": [["Y", "2m", 0.2561, 0, 0.6076], ["Y", "2m", 0.2766, 0, 0.1331], ["Ga", "1b", 0, 0.5, 0], ["Ga", "2n", 0.0429, 0.5, 0.3381], ["Ga", "2n", 0.3689, 0.5, 0.8808], ["Ge", "2n", 0.4117, 0.5, 0.3654]]}}, "notes_on_the_results": {"notes": ["No lower state came from starting with parallel or opposed spins."]}, "run_times": {"relaxation_and_ground_state": ["The learned potential PET-MAD, first guess at the structure, which DFT may not use (11 atoms): 12 s on 4 vCPUs (Intel Xeon).", "r²SCAN single point, 3 runs (11 atoms): from 21 s (48 k-points, spin-polarised) to 33 s (144 k-points, light settings) on 4 vCPUs, summing to 79 s.", "r²SCAN single point, 9 runs: from 7 s (11 atoms, 378 k-points) to 12 s (11 atoms, 144 k-points, spin-polarised, light settings) on 16 vCPUs (AMD EPYC), summing to 83 s.", "r²SCAN relaxation, 2 runs (11 atoms): 10 s (168 k-points, 6 steps) and 20 s (378 k-points, 5 steps) on 16 vCPUs (AMD EPYC).", "r²SCAN single point with band energies (11 atoms, 180 k-points, bands at 261 k-points): 12 s on 16 vCPUs (AMD EPYC).", "Together these used 39 vCPU-minutes."]}}